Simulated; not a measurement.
{"formula": "HfZr2Pt4Sb4", "space_group": "I-42m", "property": "Seebeck coefficient against doping and temperature", "of": {"carriers": "electrons"}, "method": {"name": "Boltzmann equation at a constant relaxation time, on HSE06's bands with spin–orbit coupling, as our own script fitted them to its levels and r²SCAN's", "program": "The DFT code and BoltzTraP2 26.3.1", "known_error": "In our tests on 16 doped crystals with gaps under 1 eV in r²SCAN, it missed 66 measured coefficients by 20 μV/K in the median, and nine in ten by under 70."}, "notes": ["BoltzTraP2 interpolated the bands from 167 k-points that symmetry leaves distinct, and misses further points near the edges by about 2 meV.", "In an intermetallic compound of a transition metal, HSE06 can make the gap far too wide.", "Each mass is that of one parabolic band with as many electrons and the same conductivity or Seebeck coefficient.", "The values without an axis are for grains of all orientations side by side.", "While one sign of carrier conducts, the coefficient depends on how the relaxation time changes with energy, and not on its length. The second set of values has scattering in proportion to the density of states, which in doped crystals missed measurements by more, nearly always falling short, and sometimes had the wrong sign.", "Doping only moves the Fermi level in the static crystal's bands, which is crude at 10²¹ per cm³. Phonon drag and polarons are left out, and whether the crystal can be so doped or so heated isn't calculated.", "The remaining notes are on the crystal's structure and ground state.", "With spin–orbit coupling a gap in r²SCAN is usually too narrow, so it needn't be nearer the real one than the gap without."], "caution": "Some of these results are doubtful; see the notes after them.", "values": {"net_doping_per_cm3": [1e+18, 1e+19, 1e+20, 1e+21], "seebeck_coefficient_microvolt_per_K": {"300 K": [-362, -176, -64, -50], "600 K": [-475, -284, -145, -92], "900 K": [-573, -384, -222, -124]}, "seebeck_coefficient_with_scattering_by_density_of_states_microvolt_per_K": {"300 K": [-306, -125, 3, -16], "600 K": [-393, -199, -35, -20], "900 K": [-457, -262, -86, -22]}, "seebeck_coefficient_by_axis_microvolt_per_K": {"a": {"300 K": [-360, -173, -54, -48], "600 K": [-464, -272, -129, -89], "900 K": [-556, -366, -205, -124]}, "c": {"300 K": [-377, -194, -98, -54], "600 K": [-528, -338, -195, -95], "900 K": [-632, -442, -267, -124]}}, "conductivity_over_relaxation_time_1e18_per_ohm_m_s": {"300 K": [0.083, 0.79, 5.6, 35], "600 K": [0.066, 0.64, 5.1, 34], "900 K": [0.052, 0.51, 4.5, 33]}, "conductivity_over_relaxation_time_by_axis_1e18_per_ohm_m_s": {"a": {"300 K": [0.11, 1.0, 6.7, 33], "600 K": [0.082, 0.79, 5.8, 33], "900 K": [0.061, 0.59, 4.9, 32]}, "c": {"300 K": [0.033, 0.33, 3.5, 39], "600 K": [0.034, 0.35, 3.6, 38], "900 K": [0.036, 0.36, 3.6, 35]}}, "undoped_seebeck_coefficient_microvolt_per_K": {"600 K": -274, "900 K": -152}, "undoped_seebeck_coefficient_with_scattering_by_density_of_states_microvolt_per_K": {"600 K": -831, "900 K": -544}, "undoped_seebeck_coefficient_by_axis_microvolt_per_K": {"a": {"600 K": -340, "900 K": -164}, "c": {"600 K": -20, "900 K": -112}}, "undoped_conductivity_over_relaxation_time_1e18_per_ohm_m_s": {"600 K": 6.3e-05, "900 K": 0.0053}, "undoped_conductivity_over_relaxation_time_by_axis_1e18_per_ohm_m_s": {"a": {"600 K": 7.5e-05, "900 K": 0.006}, "c": {"600 K": 4e-05, "900 K": 0.0038}}, "undoped_carriers_of_each_sign_per_cm3": {"600 K": 620000000000000.0, "900 K": 6.3e+16}, "fermi_level_above_the_conduction_band_bottom_eV": {"300 K": [-0.04, 0.03, 0.17, 0.41], "600 K": [-0.15, -0.03, 0.14, 0.39], "900 K": [-0.3, -0.12, 0.08, 0.36]}, "conductivity_mass_in_electron_masses": {"300 K": [0.34, 0.35, 0.5, 0.81], "600 K": [0.42, 0.44, 0.56, 0.82], "900 K": [0.54, 0.55, 0.63, 0.85]}, "seebeck_mass_in_electron_masses": {"300 K": [0.36, 0.36, 0.47, 1.7], "600 K": [0.43, 0.45, 0.62, 1.6], "900 K": [0.64, 0.66, 0.83, 1.6]}, "highest_power_factor_over_relaxation_time_1e10_W_per_m_K2_s": {"300 K": 8.7, "600 K": 29, "900 K": 51}, "doping_at_that_power_factor_per_cm3": {"300 K": 1e+21, "600 K": 1e+21, "900 K": 1e+21}, "seebeck_coefficient_at_that_power_factor_microvolt_per_K": {"300 K": -50, "600 K": -92, "900 K": -124}, "with_a_coefficient_of_at_least_100_microvolt_per_K": {"highest_power_factor_over_relaxation_time_1e10_W_per_m_K2_s": {"300 K": 2.5, "600 K": 26}, "doping_at_that_power_factor_per_cm3": {"300 K": 2e+19, "600 K": 7e+20}, "seebeck_coefficient_at_that_power_factor_microvolt_per_K": {"300 K": -144, "600 K": -100}}, "gap_of_these_bands_eV": 1.15}, "structure": {"cell": {"a": 6.37, "c": 12.532}, "sites": [["Hf", "2a", 0, 0, 0], ["Zr", "4d", 0, 0.5, 0.25], ["Pt", "8i", 0.2342, 0.2342, 0.1298], ["Sb", "4c", 0, 0.5, 0], ["Sb", "4e", 0, 0, 0.2661]], "relaxed_in": "r²SCAN", "starting_structure": "a calculated one from the Open Quantum Materials Database"}, "ground_state": {"method": "r²SCAN", "program": "dft", "energy_above_hull_meV_per_atom": 0, "magnetic_order": "none"}, "notes_on_the_results": {"notes": ["The bands are r²SCAN's, corrected by a fit to HSE06's own levels at 47 k-points. Near the edges the fit misses a point that is left out of it by about 3 meV, on average.", "The bands have a gap of 1.15 eV, against a gap of 0.93 eV in r²SCAN with spin–orbit coupling.", "Within 0.3 eV of their bottom, the conduction bands have minima at the zone-boundary point k = (0, 0, 1) (one valley) and at the zone-boundary point k = (0, 0, 1) (one valley, 0.21 eV higher). Here k is in the reciprocal axes of the conventional cell. Valleys with a barrier of under 15 meV between them count as one.", "The undoped values hang on the gap, and the coefficient above all on the assumption that electrons and holes have the same relaxation time. At 600 and 900 K they hold only for a perfect crystal, since a real one's defects can outnumber so few carriers. At 600 K the coefficient can be tens of μV/K off, since the sums count no state over 18 kT from the Fermi level. At 300 K the gap is too wide for the sums to give them.", "The highest power factor is sought among the dopings of 10¹⁷ to 10²¹ per cm³ that give the coefficient the carriers' own sign, and leave the Fermi level within 0.5 eV of the gap. At 300, 600 and 900 K it is still rising at one of those limits. At 300 and 600 K its coefficient is under 100 μV/K in size, so the carriers' own conduction of heat would leave a poor thermoelectric.", "The remaining notes are on the crystal's structure and ground state.", "Without spin–orbit coupling, a narrow gap in r²SCAN of a compound of Sb, Te, Hg or Tl can be too wide as well as too narrow."]}, "run_times": {"this_property": ["r²SCAN+SOC single point with band energies, 4 runs (11 atoms, 36 k-points): from 16 s (bands at 20 k-points) to 54 s (bands at 53 k-points) on 16 vCPUs, summing to 2.9 min.", "r²SCAN+SOC single point with band energies (11 atoms, 36 k-points, bands at 5 k-points): 60 s on 4 vCPUs (Intel Xeon).", "Gaussian-process model of a hybrid's correction to the bands, 4 runs: 1 to 2 s each on 4 vCPUs (AMD EPYC), summing to 7 s.", "HSE06+SOC single point with band energies, 4 runs (11 atoms, 16 k-points, light settings): from 2.0 min (bands at 9 k-points) to 2.7 min (bands at 12 k-points) on 32 vCPUs (Intel Xeon), summing to 9.0 min.", "BoltzTraP2, band interpolation and Boltzmann transport (11 atoms, 22 bands, 167 irreducible k-points): 6 s on 4 vCPUs (AMD EPYC).", "BoltzTraP2, band interpolation and search for valleys (11 atoms, 22 bands, 167 irreducible k-points): 3 s on 4 vCPUs (AMD EPYC).", "Together these used 5.6 vCPU-hours."]}}